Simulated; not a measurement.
{"formula": "MoSe4Br", "space_group": "P-1", "property": "spin–orbit splittings at the band edges", "method": {"name": "r²SCAN with spin–orbit coupling", "program": "dft", "known_error": "In our tests on 11 semiconductors with no atom heavier than tellurium, r²SCAN's split-off energies were typically 5% under the measured ones (in Carrier and Wei, arXiv:cond-mat/0403409), while its gaps are usually too narrow, and its spin splittings have had only one test against measurement (Sakano et al., arXiv:1205.3005)."}, "notes": ["The bands, and so the gap, were made self-consistent with spin–orbit coupling, with no atom moved.", "The crystal has an inversion, which with time reversal keeps every level twofold, so no band's spins are split.", "Coordinates of k are in the reciprocal axes of the conventional cell.", "The remaining notes are on the crystal's structure and ground state.", "The gap in r²SCAN+rVV10 is typically 20 to 30% too narrow, by our tests."], "structure": {"cell": {"a": 6.389, "b": 7.322, "c": 7.753, "alpha": 114.04, "beta": 104.48, "gamma": 100.16}, "sites": [["Mo", "2i", 0.2207, 0.0004, 0.499], ["Se", "2i", 0.0252, 0.8459, 0.6791], ["Se", "2i", 0.1255, 0.3289, 0.6955], ["Se", "2i", 0.3912, 0.8995, 0.2034], ["Se", "2i", 0.4614, 0.7554, 0.5397], ["Br", "2i", 0.2554, 0.3815, 0.0811]], "relaxed_in": "r²SCAN+rVV10", "starting_structure": "a guess, made by putting other elements into another crystal's structure, and relaxing or resizing it with learned potentials"}, "values": {"r²SCAN_gap_without_the_coupling_eV": 1.32, "r²SCAN_gap_with_the_coupling_eV": 1.31, "valence_top_at": "near k = (0.04, 0.48, −0.42)", "conduction_bottom_at": "near k = (0.33, 0.44, −0.11)", "valence_spin_splitting_meV": 0, "valence_spin_splitting_coefficient_α_eV_Å": 0, "conduction_spin_splitting_meV": 0, "conduction_spin_splitting_coefficient_α_eV_Å": 0}, "ground_state": {"method": "r²SCAN+rVV10", "program": "dft", "energy_above_hull_meV_per_atom": 0, "magnetic_order": "none"}, "notes_on_the_results": {"notes": ["Without the coupling, neither edge is a threefold level that lies clear of the other bands, so no split-off energy is given."]}, "run_times": {"this_property": ["r²SCAN single point (12 atoms, 36 k-points): 16 s on 4 vCPUs (Intel Xeon).", "r²SCAN single point (12 atoms, 150 k-points): 18 s on 16 vCPUs (Intel Xeon).", "r²SCAN single point with band energies, 3 runs (12 atoms, 36 k-points): from 4 s (bands at 45 k-points) to 6 s (bands at 46 k-points) on 16 vCPUs (AMD EPYC), summing to 16 s.", "r²SCAN+SOC single point with band energies (12 atoms, 36 k-points, with a search for the band edges over many further k-points): 9 s on 16 vCPUs (AMD EPYC).", "Together these used 13 vCPU-minutes."]}}